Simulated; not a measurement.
{"formula": "Ca3Ir2Si3", "space_group": "Pnma", "property": "plasma frequency and Fermi velocity", "method": {"name": "r²SCAN", "program": "The DFT code and BoltzTraP2 26.3.1", "known_error": "In our tests on 28 metals, its plasma frequencies missed the measured ones by 13% in the median and were mostly too high, most of all in the magnets Fe and FeSn, at 1.7 and 2.6 times the measured."}, "notes": ["BoltzTraP2 interpolated the bands from 2688 irreducible k-points. The sums over the Fermi surface are at 300 K, without spin–orbit coupling. The plasma frequency is Drude's, unscreened. All electrons are taken to have one mean free path λ, which isn't calculated. Correlations that make electrons heavier are left out."], "values": {"plasma_frequency_eV": 1.78, "rms_fermi_velocity_1e5_m_per_s": 2.15, "resistivity_times_mean_free_path_1e-16_ohm_m2": 36.4, "lowest_plasma_frequency_eV": 1.41, "highest_plasma_frequency_eV": 2.2, "resistivity_times_mean_free_path_along_best_axis_1e-16_ohm_m2": 27.0, "resistivity_times_mean_free_path_along_worst_axis_1e-16_ohm_m2": 50.6}, "structure": {"cell": {"a": 7.95, "b": 14.001, "c": 5.859}, "sites": [["Ca", "4c", 0.1931, 0.25, 0.1199], ["Ca", "8d", 0.0463, 0.1138, 0.6234], ["Ir", "8d", 0.1031, 0.5853, 0.8983], ["Si", "4c", 0.3509, 0.25, 0.5704], ["Si", "8d", 0.1827, 0.042, 0.1463]], "relaxed_in": "r²SCAN", "starting_structure": "a calculated one from the Alexandria database"}, "ground_state": {"method": "r²SCAN", "program": "dft", "energy_above_hull_meV_per_atom": 31, "magnetic_order": "none"}, "notes_on_the_results": {"notes": ["The plasma frequency is 2.20 eV along a, 1.65 along b and 1.41 along c, with a root mean square of 1.78. On their own k-mesh, these sums have 0.53 states per eV and atom at the Fermi level.", "The resistivity times λ is 27.0 × 10⁻¹⁶ Ω m² along a, 39.0 along b and 50.6 along c, with a harmonic mean of 36.4."]}, "run_times": {"this_property": ["r²SCAN single point with band energies, 15 runs (32 atoms, 105 k-points): from 47 s (bands at 30 k-points) to 4.2 min (bands at 672 k-points) on 16 vCPUs (Intel Xeon), summing to 37 min.", "BoltzTraP2, band interpolation and Boltzmann transport, 6 runs (32 atoms, 10 bands): from 3 s (30 irreducible k-points) to 40 s (2,688 irreducible k-points) on 4 vCPUs, summing to 66 s.", "Together these used 10 vCPU-hours."]}}